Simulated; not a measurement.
{"material": "amorphous SiO₂/largely crystalline HfO₂ with an oxide layer of Mo, at 10.9×10¹⁴ cations/cm²", "family": "thinner and thicker dipole layers between amorphous silica and largely crystalline hafnia", "design": {"dopant": "Mo", "codopant": null, "share": 50, "cations": 12}, "added_cations_1e14_per_cm2": {"Mo": 10.88}, "method": "Learned potentials made this structure. NEP89 quenched the two films, and PET-MAD relaxed them, and then, with every mass set to 25 u, melted the middle of the stack at 5000 K, held it at 3200 K for 4.5 ps, cooled it to 1400 K in 9 ps and then to 100 K, and relaxed it. r²SCAN at 500 eV (PAW, Γ point, dipole correction) then relaxed it for up to 12 steps, towards 0.12 eV/Å. Atoms tagged 0 stayed where the potentials put them, and those tagged 2 moved as one body. The undoped stacks' and crystalline oxides' values were calculated beforehand in the DFT code, with the same PAW files. A threshold shift is the vacuum step of a blank, which is the same stack with a layer of HfO₂, less this stack's. The blank's layer has as many cations as this one. What HSE06 adds to the blank is taken from a blank with eight. No cell was tested for whether bonds still join the silica to the hafnia.", "check_against_measurements": "At this dose the method failed its check. With La, Al and Y, mean shifts from the blank were 0.37 V off, where predicting no shift gives 0.29, though the three came out in the measured order. From the stack with no layer, which wasn't the check's zero, they were 0.20 V off. The measured values were interpolated or scaled from other doses, and the other elements and quantities are unchecked at this one. No measured shift was compared for Mo.", "limits": "There is no silicon channel, gate metal or fixed charge, and the layer was put at the interface by hand. The potentials have no explicit long-range electrostatics. PET-MAD's energies favour large dipoles more than r²SCAN's do, so it probably exaggerates differences between layers. The slab's free faces can set its gap. The melt's height is fixed by an assumed volume for each oxide, which the added thickness mostly repeats.", "note": "This is one small glass. Its step scatters from glass to glass by 0.6 to 1.2 V, depending on the layer, so only the mean of many is a prediction. A state's shares are as the DFT code divides it among the atoms, and another division would give other shares.", "zero_of_the_shifts": "The blank only adds HfO₂ to HfO₂, which should shift nothing, yet its vacuum step lies 0.41 ± 0.05 V from that of the stack with no layer, for an unknown cause. So the zero of these shifts is unsure by about that much, and those from the blank were mostly more negative than the measured ones.", "threshold_shift_of_all_cells_V": {"mean": -0.455, "standard_error": 0.092, "cells": 126, "mean_from_the_stack_with_no_layer": -0.041}, "r2SCAN": {"vacuum_step_hafnia_less_silica_eV": -1.451, "slab_gap_eV": 1.999, "highest_filled_state_shares": {"Si": 0.0, "O": 0.95, "Hf": 0.05, "Mo": 0.01}, "lowest_empty_state_shares": {"Si": 0.01, "O": 0.38, "Hf": 0.0, "Mo": 0.61}, "threshold_shift_V": 0.405, "largest_force_left_eV_per_angstrom": 0.11, "dopants": {"Mo": {"effective_coordination_number": 4.03, "oxygen_bond_angstrom": 1.788, "share_of_its_oxygens_on_Si": 0.09, "share_of_its_oxygens_on_Hf": 0.37}}, "Si_O_Si_bridges": 46, "oxygens_on_one_Si": 4, "O_O_bonds": 0}, "structure_from_the_learned_potentials": {"cell_angstrom": [10.5, 10.5, 33.0], "elements": "Si O O Si Si Si Si O O Si Si O Si O O O O O O Si O O Si O O O O Si O Si O Si O O O O O O Si O O O Si O Si O Si Si O Si O Si Si O O Si O O O O O O O Si O Si O O O O O O O O O Hf Hf Hf O O O Hf O Hf O Hf O Hf Hf Hf O O O Hf O O Hf Hf O O Hf Hf O O O Hf O O Hf O O Hf O O O O O Hf Hf O O Hf O O Hf O O Hf Hf O O O O O O O O O O O Hf O O O O O O Mo O O Mo O O Mo O O O O O O O O O O O Mo O Mo O O O O Mo O O O Mo O O O Mo O Mo Mo O O O Mo Mo O O O", "tags": "000110000011010101110110011001011111011101001111100011011110010010101010121212222212222122112112112121211122111211212122112212222111211211211122111111111111111111111111111111111111111111111111", "positions_angstrom": [[0.76, 0.581, 5.923], [4.452, 4.374, 8.089], [8.65, 3.185, 6.812], [6.528, 6.279, 10.434], [9.568, 4.492, 10.592], [4.683, 7.5, 6.622], [5.706, 1.906, 6.015], [0.191, 9.733, 6.63], [2.17, 0.05, 5.27], [8.631, 1.666, 6.223], [3.837, 9.138, 12.135], [3.554, 8.418, 10.695], [9.533, 9.768, 7.772], [1.114, 4.623, 15.955], [4.379, 6.017, 6.009], [5.072, 1.433, 17.441], [1.183, 1.844, 6.848], [1.255, 1.346, 9.918], [3.05, 6.076, 17.157], [8.023, 2.242, 11.464], [5.341, 3.475, 5.751], [5.678, 10.259, 9.466], [6.615, 8.296, 12.645], [3.704, 10.429, 7.525], [3.813, 7.754, 7.978], [0.288, 0.047, 11.86], [8.206, 3.85, 11.216], [9.352, 4.511, 7.416], [2.787, 3.875, 6.112], [1.668, 4.15, 11.942], [4.206, 8.718, 5.632], [0.834, 9.34, 12.767], [10.127, 9.942, 9.274], [8.218, 1.916, 13.05], [9.115, 1.501, 10.536], [4.518, 0.091, 11.818], [7.197, 1.58, 5.472], [1.614, 10.11, 18.081], [4.623, 5.224, 9.436], [2.45, 9.352, 12.929], [8.646, 0.603, 7.465], [5.856, 4.732, 10.409], [1.56, 3.396, 7.059], [2.054, 3.38, 8.605], [3.142, 7.393, 9.483], [2.77, 3.3, 11.108], [0.766, 6.821, 11.024], [2.464, 2.383, 9.796], [1.468, 7.436, 9.671], [7.62, 7.162, 7.771], [9.89, 1.242, 5.23], [4.726, 0.668, 8.555], [5.934, 0.17, 11.03], [3.148, 5.748, 9.753], [8.622, 8.436, 7.768], [10.433, 0.574, 10.391], [7.621, 6.683, 9.333], [3.835, 1.598, 9.523], [6.875, 6.874, 11.866], [9.582, 4.357, 9.012], [0.354, 4.46, 6.78], [0.392, 7.988, 12.037], [4.675, 0.869, 5.296], [4.265, 4.461, 6.464], [6.93, 9.541, 11.626], [3.661, 10.243, 5.9], [5.233, 6.807, 9.577], [8.454, 5.859, 7.187], [9.841, 6.061, 10.838], [5.608, 1.663, 7.632], [6.561, 1.66, 11.091], [6.298, 7.531, 6.884], [5.709, 1.717, 20.173], [6.483, 1.588, 27.768], [4.77, 5.098, 24.136], [5.045, 1.587, 26.242], [6.219, 8.564, 22.448], [10.3, 5.082, 26.238], [6.157, 10.336, 25.955], [8.928, 5.081, 27.706], [3.631, 6.842, 25.763], [10.295, 1.586, 26.239], [1.763, 2.637, 22.774], [5.042, 8.588, 26.248], [3.629, 10.34, 25.76], [7.63, 10.335, 27.34], [8.889, 3.326, 25.755], [8.838, 6.794, 23.503], [7.633, 6.834, 27.34], [7.634, 3.331, 27.338], [0.668, 6.588, 19.491], [7.081, 9.305, 20.688], [3.672, 8.592, 27.72], [5.721, 1.6, 22.173], [7.095, 0.349, 22.954], [8.883, 6.836, 25.756], [3.532, 10.184, 23.664], [8.794, 10.277, 23.701], [1.231, 8.587, 27.767], [1.874, 0.143, 22.599], [2.38, 6.836, 27.345], [3.484, 3.555, 23.642], [6.166, 3.335, 25.947], [1.13, 1.631, 20.19], [10.127, 8.63, 24.062], [0.925, 8.708, 22.404], [0.916, 3.334, 25.947], [6.489, 5.083, 27.768], [8.8, 3.477, 23.662], [9.564, 0.712, 18.444], [0.828, 9.104, 20.29], [2.382, 3.334, 27.341], [10.032, 5.032, 24.078], [4.869, 8.591, 24.124], [0.909, 6.836, 25.954], [10.0, 2.856, 14.801], [0.907, 10.337, 25.954], [6.299, 5.092, 22.12], [2.378, 10.338, 27.344], [8.924, 8.586, 27.711], [6.908, 9.074, 17.886], [4.21, 5.771, 18.834], [3.673, 1.587, 27.716], [3.638, 3.333, 25.759], [3.536, 6.889, 23.578], [6.158, 6.837, 25.957], [1.236, 5.084, 27.767], [10.294, 8.587, 26.24], [5.049, 5.084, 26.244], [7.568, 5.175, 23.738], [5.591, 7.225, 19.496], [2.992, 5.218, 20.252], [8.88, 10.337, 25.753], [4.156, 3.748, 18.171], [4.467, 1.592, 23.991], [6.484, 8.586, 27.77], [7.436, 6.915, 21.957], [9.208, 4.573, 18.243], [1.231, 1.59, 27.769], [9.825, 1.592, 24.146], [1.519, 5.658, 21.41], [0.164, 4.436, 20.557], [3.677, 5.085, 27.712], [8.923, 1.581, 27.713], [10.009, 10.451, 22.06], [7.033, 3.127, 18.007], [1.714, 5.754, 11.84], [5.634, 3.064, 18.942], [7.082, 3.037, 22.659], [9.715, 2.644, 21.933], [1.412, 2.728, 15.038], [4.743, 10.174, 22.087], [10.446, 9.378, 14.123], [7.072, 8.174, 19.292], [9.197, 9.117, 16.446], [1.472, 1.135, 14.523], [3.249, 2.773, 15.576], [6.149, 2.348, 14.83], [5.007, 8.336, 12.956], [10.289, 6.872, 15.111], [7.656, 8.52, 23.845], [8.067, 4.78, 20.799], [2.443, 6.735, 14.581], [3.112, 7.784, 19.09], [10.324, 6.937, 22.081], [9.211, 8.269, 15.014], [2.41, 7.43, 21.826], [1.437, 8.126, 18.9], [8.265, 1.155, 15.88], [1.774, 3.679, 13.489], [1.006, 2.171, 17.023], [7.826, 6.976, 15.916], [4.735, 1.66, 15.743], [5.029, 6.818, 22.242], [4.652, 3.436, 22.111], [4.352, 0.157, 15.092], [0.694, 1.074, 18.385], [1.016, 7.797, 17.139], [5.702, 4.587, 20.022], [2.319, 8.552, 23.969], [0.6, 1.56, 21.934], [5.839, 5.68, 17.39], [6.747, 5.601, 15.882], [9.339, 5.362, 19.716], [2.34, 5.213, 23.238], [5.675, 5.755, 14.587], [8.577, 7.11, 19.222], [1.68, 6.302, 16.011], [8.206, 2.45, 14.837], [7.686, 8.456, 13.837], [7.857, 4.133, 15.57], [0.244, 3.663, 11.342]]}, "structure_after_r2SCAN": {"cell_angstrom": [10.5, 10.5, 33.0], "elements": "Si O O Si Si Si Si O O Si Si O Si O O O O O O Si O O Si O O O O Si O Si O Si O O O O O O Si O O O Si O Si O Si Si O Si O Si Si O O Si O O O O O O O Si O Si O O O O O O O O O Hf Hf Hf O O O Hf O Hf O Hf O Hf Hf Hf O O O Hf O O Hf Hf O O Hf Hf O O O Hf O O Hf O O Hf O O O O O Hf Hf O O Hf O O Hf O O Hf Hf O O O O O O O O O O O Hf O O O O O O Mo O O Mo O O Mo O O O O O O O O O O O Mo O Mo O O O O Mo O O O Mo O O O Mo O Mo Mo O O O Mo Mo O O O", "tags": "000110000011010101110110011001011111011101001111100011011110010010101010121212222212222122112112112121211122111211212122112212222111211211211122111111111111111111111111111111111111111111111111", "positions_angstrom": [[0.76, 0.581, 5.923], [4.452, 4.374, 8.089], [8.65, 3.185, 6.812], [6.542, 6.289, 10.424], [9.594, 4.48, 10.595], [4.683, 7.5, 6.622], [5.706, 1.906, 6.015], [0.191, 9.733, 6.63], [2.17, 0.05, 5.27], [8.631, 1.666, 6.223], [3.872, 9.135, 12.161], [3.605, 8.404, 10.725], [9.533, 9.768, 7.772], [1.166, 4.675, 15.976], [4.379, 6.017, 6.009], [5.076, 1.436, 17.613], [1.183, 1.844, 6.848], [1.242, 1.353, 9.922], [3.018, 6.096, 17.291], [8.035, 2.243, 11.502], [5.341, 3.475, 5.751], [5.687, 10.271, 9.475], [6.648, 8.295, 12.661], [3.704, 10.429, 7.525], [3.813, 7.754, 7.978], [0.336, -0.009, 11.852], [8.232, 3.843, 11.226], [9.352, 4.511, 7.416], [2.787, 3.875, 6.112], [1.69, 4.116, 11.969], [4.206, 8.718, 5.632], [0.871, 9.309, 12.789], [10.125, 9.939, 9.275], [8.2, 1.964, 13.106], [9.132, 1.471, 10.61], [4.539, 0.091, 11.835], [7.197, 1.58, 5.472], [1.81, 10.227, 18.164], [4.649, 5.223, 9.43], [2.486, 9.35, 12.963], [8.646, 0.603, 7.465], [5.881, 4.741, 10.401], [1.56, 3.396, 7.059], [2.054, 3.38, 8.605], [3.18, 7.392, 9.503], [2.778, 3.275, 11.118], [0.813, 6.793, 11.057], [2.46, 2.376, 9.792], [1.509, 7.439, 9.717], [7.62, 7.162, 7.771], [9.89, 1.242, 5.23], [4.726, 0.668, 8.555], [5.952, 0.17, 11.04], [3.182, 5.744, 9.775], [8.622, 8.436, 7.768], [10.445, 0.551, 10.405], [7.645, 6.692, 9.338], [3.829, 1.589, 9.523], [6.884, 6.885, 11.859], [9.582, 4.357, 9.012], [0.354, 4.46, 6.78], [0.444, 7.93, 12.107], [4.675, 0.869, 5.296], [4.265, 4.461, 6.464], [6.952, 9.545, 11.642], [3.661, 10.243, 5.9], [5.254, 6.813, 9.555], [8.454, 5.859, 7.187], [9.885, 6.043, 10.854], [5.608, 1.663, 7.632], [6.579, 1.66, 11.118], [6.298, 7.531, 6.884], [5.631, 1.781, 20.346], [6.414, 1.741, 27.932], [4.685, 5.27, 24.35], [4.976, 1.74, 26.406], [6.204, 8.72, 22.615], [10.232, 5.235, 26.402], [6.089, 10.488, 26.12], [8.859, 5.234, 27.87], [3.563, 6.995, 25.927], [10.226, 1.739, 26.404], [1.822, 2.773, 22.839], [4.974, 8.741, 26.412], [3.561, 10.493, 25.924], [7.562, 10.488, 27.504], [8.821, 3.479, 25.919], [8.827, 6.957, 23.63], [7.564, 6.987, 27.505], [7.565, 3.484, 27.502], [0.724, 6.751, 19.596], [6.908, 9.449, 20.783], [3.603, 8.745, 27.884], [5.722, 1.751, 22.343], [7.105, 0.484, 23.088], [8.814, 6.989, 25.92], [3.507, 10.331, 23.825], [8.806, 10.429, 23.849], [1.162, 8.74, 27.932], [1.863, 0.288, 22.738], [2.312, 6.989, 27.509], [3.492, 3.711, 23.797], [6.098, 3.488, 26.111], [1.146, 1.757, 20.275], [10.116, 8.782, 24.19], [0.936, 8.835, 22.515], [0.848, 3.487, 26.111], [6.42, 5.236, 27.932], [8.802, 3.621, 23.808], [9.701, 0.617, 18.521], [0.967, 9.263, 20.384], [2.314, 3.487, 27.506], [10.002, 5.184, 24.233], [4.836, 8.729, 24.279], [0.841, 6.989, 26.118], [10.012, 2.982, 14.842], [0.839, 10.49, 26.118], [6.365, 5.237, 22.142], [2.31, 10.49, 27.508], [8.855, 8.739, 27.875], [6.908, 9.159, 17.996], [4.253, 5.784, 18.926], [3.605, 1.74, 27.881], [3.57, 3.486, 25.923], [3.535, 7.012, 23.717], [6.09, 6.99, 26.121], [1.168, 5.237, 27.932], [10.226, 8.74, 26.404], [4.981, 5.237, 26.408], [7.555, 5.321, 23.807], [5.732, 7.159, 19.557], [3.014, 5.304, 20.353], [8.811, 10.49, 25.918], [4.187, 3.785, 18.236], [4.458, 1.747, 24.149], [6.415, 8.738, 27.935], [7.462, 7.12, 22.071], [9.177, 4.908, 18.271], [1.162, 1.743, 27.933], [9.788, 1.74, 24.315], [1.546, 5.779, 21.504], [0.155, 4.607, 20.594], [3.608, 5.238, 27.877], [8.855, 1.734, 27.877], [10.01, 10.611, 22.177], [7.103, 3.072, 18.201], [1.759, 5.719, 11.872], [5.638, 3.044, 19.039], [7.154, 3.178, 22.698], [9.782, 2.825, 22.088], [1.484, 2.806, 15.138], [4.728, 10.332, 22.273], [10.47, 9.368, 14.139], [7.088, 8.296, 19.423], [9.212, 9.186, 16.467], [1.382, 1.2, 14.66], [3.284, 2.753, 15.651], [6.168, 2.218, 14.987], [5.046, 8.352, 12.994], [10.345, 6.913, 15.236], [7.648, 8.674, 23.998], [8.058, 5.036, 20.836], [2.515, 6.84, 14.73], [3.222, 7.85, 19.209], [10.328, 7.076, 22.203], [9.238, 8.288, 15.07], [2.42, 7.543, 21.951], [1.561, 8.254, 19.003], [8.4, 1.189, 15.94], [1.815, 3.647, 13.524], [1.013, 2.259, 17.132], [7.886, 7.008, 15.994], [4.761, 1.601, 15.895], [5.054, 6.932, 22.396], [4.715, 3.628, 22.3], [4.347, 0.087, 15.29], [0.792, 1.122, 18.483], [1.112, 7.928, 17.242], [5.695, 4.586, 20.09], [2.298, 8.683, 24.083], [0.63, 1.696, 22.031], [5.787, 5.695, 17.345], [6.762, 5.665, 15.89], [9.372, 5.607, 19.784], [2.333, 5.335, 23.336], [5.779, 5.89, 14.536], [8.706, 7.41, 19.414], [1.696, 6.38, 16.117], [8.286, 2.479, 14.896], [7.729, 8.433, 13.852], [7.77, 4.123, 15.626], [0.259, 3.651, 11.365]]}, "run_times": ["melt and quench of 2 cells with the learned potential PET-MAD, 64 runs (192 atoms): 2,609 to 7,186 s each on 4 vCPUs (AMD EPYC, Intel Xeon).", "r²SCAN relaxation, 127 runs (192 atoms): 134 to 1,825 s each on 16 vCPUs (AMD EPYC, Intel Xeon).", "HSE06 single point, 4 runs (192 atoms): 673 to 874 s each on 16 vCPUs (AMD EPYC)."]}